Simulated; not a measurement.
{"formula": "BaSi2O5", "space_group": "Pnma", "property": "large polarons", "method": {"name": "r²SCAN, by Fröhlich's model and Feynman's solution of it, from the band masses, the Born charges and the vibrations at Γ", "program": "dft", "known_error": "In our tests on six simple semiconductors and halides, the electrons' coupling lay within 20% of the value that follows from measurements in five (listed by Devreese, arXiv:cond-mat/0004497) and was half of it in CuCl (whose measured phonon we took from memory), and holes, edges of d or f bands and compounds of Pb, Bi or Po weren't tested."}, "notes": ["Masses are in electron masses, at the polar phonons' energy from each band edge, and α is the Fröhlich coupling. The model leaves out short-range forces, which can trap a carrier whatever its α.", "Here k is in the reciprocal vectors of the cell that is given.", "The remaining notes are on the crystal's structure and ground state.", "The gap in r²SCAN is typically 20 to 30% too narrow, by our tests."], "values": {"electron_frohlich_coupling": 3.2, "electron_polaron_binding_meV": 158, "electron_polaron_mass_m_e": 0.97, "hole_frohlich_coupling": 9.5, "hole_polaron_binding_meV": null, "hole_polaron_mass_m_e": null, "mean_longitudinal_polar_phonon_meV": 47}, "structure": {"cell": {"a": 13.557, "b": 7.7, "c": 4.633}, "sites": [["Ba", "4c", 0.0437, 0.25, 0.2152], ["Si", "8d", 0.1834, 0.5481, 0.6378], ["O", "4c", 0.3384, 0.25, 0.0448], ["O", "8d", 0.0865, 0.0375, 0.7619], ["O", "8d", 0.219, 0.0541, 0.3459]], "relaxed_in": "r²SCAN", "starting_structure": "a measured one from the Crystallography Open Database"}, "ground_state": {"method": "r²SCAN", "program": "dft", "energy_above_hull_meV_per_atom": 0, "magnetic_order": "none"}, "notes_on_the_results": {"notes": ["ε∞ is 2.63 and ε₀ is 7.69, and 1/ε∞ − 1/ε₀, as a mean over directions, is 0.250. The longitudinal polar modes that screen most lie between 18 and 142 meV. One mean stands for them only roughly.", "Electrons, at Γ: the conductivity mass is 0.49, and α uses ⟨√m⟩² = 0.48. Summed over the polar modes, α is 3.20, and with a mean phonon of 47 meV the length √(ħ/2mω) is 12.9 Å. The polaron is bound by 158 meV, and its mass is 0.97.", "Holes, at the zone-boundary point k = (0, 0.5, 0): the conductivity mass is 4.0, and α uses ⟨√m⟩² = 4.2, over 2 bands. Summed over the polar modes, α is 9.50, and with a mean phonon of 47 meV the length √(ħ/2mω) is 4.4 Å. The polaron is bound by 586 meV, and its mass is 510. With the band's anisotropy, the coupling adds to the polaron's mass, to first order, as α = 12.49 would in a round band. The bands' mixing, which is left out, would make the polaron heavier. By direction and band, the masses run from about 0.96 to 13 or more, so one mass stands for them only roughly. The polaron's binding and mass count as no value, since so strongly coupled a carrier may well trap itself and hop, which a large polaron's model doesn't describe.", "Each band within 0.12 eV of an edge is calculated out to 0.4 Å⁻¹ from it, and interpolated smoothly between the calculated directions. The conductivity mass is from the carriers' mean squared speed in those bands, by Boltzmann's weights. Their kT is set to two fifths of the phonons' energy, so that a parabolic band's current would be carried at that energy.", "For the coupling and the range of masses, a band is taken as a parabola in each direction, which understates α and the polaron's mass where it flattens further out. Where it doesn't reach the phonons' energy, the parabola is fitted where it comes nearest to that, and is rough. In the coupling, a split-off band counts by its Boltzmann factor at 300 K, or is left out if it's over 0.04 eV away and flat in some direction. A polaron's mass is the conductivity mass times the factor that Feynman's whole solution gives for the ellipsoid that best fits its band."]}, "run_times": {"this_property": ["r²SCAN DFPT Γ-point phonons, permittivity and Born charges with their ground state (32 atoms, 24 k-points): 10 min on 16 vCPUs (Intel Xeon).", "r²SCAN single point with band energies, 2 runs (32 atoms, 24 k-points, bands at 56 k-points): 19 to 22 s each on 16 vCPUs (Intel Xeon).", "Together these used 2.9 vCPU-hours."]}}